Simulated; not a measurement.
{"formula": "C10H20N2O2", "space_group": "P-1", "property": "refractive index and optical absorption", "method": {"name": "r²SCAN+rVV10 by independent particles, moved to HSE06's gap, without excitons, local fields, phonons or spin–orbit coupling", "program": "dft", "known_error": "In our tests on three crystals of molecules or rare-gas atoms the refractive index was 6 to 9% too high, partly because their relaxed cells are denser than the measured ones."}, "notes": ["Local fields, which are strong in a molecule or a molecular ion, would lower the index most along its bonds, and can halve the birefringence, though they hardly changed a carbonate's.", "The onsets rest on HSE06's gap, which is too narrow in such crystals, and leave out excitons, which lower a real edge and so take back much of that error, or reverse it. In our two tests, that gap lay 0.3 and 0.4 eV above the measured edge of absorption.", "Coordinates of k are in the reciprocal axes of the conventional cell.", "The remaining notes are on the crystal's structure and ground state.", "In a crystal of molecules, the gap in r²SCAN+rVV10 was typically 35 to 45% narrower than by G₀W₀ in our tests."], "values": {"refractive_index_at_long_wavelengths": 1.58, "electronic_permittivity": 2.51, "refractive_index_at_589_nm": 1.6, "refractive_index_at_589_nm_by_polarisation": {"at 47° from a": 1.52, "at 38° from c": 1.62, "at 33° from b": 1.65}, "birefringence_at_long_wavelengths": 0.124, "birefringence_at_589_nm": 0.132, "abbe_number": 55, "onset_of_direct_absorption_at_1_per_μm_eV": 5.96, "onset_above_band_gap_eV": 0.03, "onset_of_direct_absorption_at_10_per_μm_eV": 6.06, "direct_absorption_at_589_nm_per_μm": 0, "efficiency_of_an_ideal_solar_cell_0.5_μm_thick_by_direct_absorption_percent": 0.0}, "structure": {"cell": {"a": 4.637, "b": 9.429, "c": 12.887, "alpha": 79.2, "beta": 90.68, "gamma": 82.85}, "sites": [["C", "2i", 0.001, 0.2536, 0.4275], ["C", "2i", 0.0153, 0.2119, 0.2414], ["C", "2i", 0.0284, 0.1951, 0.0504], ["C", "2i", 0.1418, 0.835, 0.849], ["C", "2i", 0.1448, 0.8102, 0.6547], ["C", "2i", 0.1885, 0.9948, 0.8226], ["C", "2i", 0.3693, 0.3784, 0.7661], ["C", "2i", 0.4225, 0.1933, 0.5569], ["C", "2i", 0.469, 0.5509, 0.158], ["C", "2i", 0.4612, 0.6343, 0.3332], ["H", "2i", 0.086, 0.8316, 0.0166], ["H", "2i", 0.0196, 0.936, 0.1986], ["H", "2i", 0.0423, 0.3271, 0.218], ["H", "2i", 0.0634, 0.3095, 0.0303], ["H", "2i", 0.1524, 0.9262, 0.6259], ["H", "2i", 0.2852, 0.0275, 0.8908], ["H", "2i", 0.1589, 0.4433, 0.7418], ["H", "2i", 0.1934, 0.3906, 0.5511], ["H", "2i", 0.3322, 0.0175, 0.7567], ["H", "2i", 0.2331, 0.1499, 0.254], ["H", "2i", 0.3555, 0.7685, 0.863], ["H", "2i", 0.2535, 0.6108, 0.1354], ["H", "2i", 0.2418, 0.1289, 0.0605], ["H", "2i", 0.2915, 0.0664, 0.4567], ["H", "2i", 0.2652, 0.7128, 0.3154], ["H", "2i", 0.3669, 0.7547, 0.6671], ["H", "2i", 0.3247, 0.2703, 0.8048], ["H", "2i", 0.3953, 0.5287, 0.3681], ["H", "2i", 0.4394, 0.4397, 0.1947], ["H", "2i", 0.4125, 0.4541, 0.9143], ["O", "2i", 0.0805, 0.6236, 0.5564], ["O", "2i", 0.3719, 0.9018, 0.4078], ["N", "2i", 0.2371, 0.1658, 0.4785], ["N", "2i", 0.3636, 0.3202, 0.5882]], "relaxed_in": "r²SCAN+rVV10", "starting_structure": "a measured one from the Crystallography Open Database"}, "ground_state": {"method": "r²SCAN+rVV10", "program": "dft", "energy_above_hull_meV_per_atom": 69, "magnetic_order": "none"}, "notes_on_the_results": {"notes": ["Every transition is moved up by 1.09 eV, which makes the least direct gap 5.93 eV, as in HSE06. That is also its band gap.", "The transition across r²SCAN+rVV10's least direct gap, at the zone-boundary point k = (0, 0, 0.5), is forbidden or nearly so: its Kane energy 2|p|²/m is under 0.01 eV. The first transition at that point whose mean Kane energy is 1 eV or more lies 0.94 eV higher.", "Some polarisation reaches 1 per μm at 5.94 eV, and at 6.09 eV all of them do, a spread of 0.15 eV. The first polarisation lies at 37° from a and the last at 51° from c, 81° apart.", "Up to 13 eV, the mean ε₂, smoothed by 0.1 eV, has peaks of 0.89 at 6.1 eV, 2.2 at 6.9 eV and 1.4 at 7.9 eV.", "The remaining notes are on the crystal's structure and ground state.", "Its volume ends 7% smaller than in the measured structure from which it began. The calculation leaves out thermal and zero-point expansion."]}, "run_times": {"this_property": ["HSE06 single point with band energies (68 atoms, 12 k-points, bands at 5 k-points): 34 s on 16 vCPUs (Intel Xeon).", "r²SCAN+rVV10 single point with independent-particle optics (68 atoms, 36 k-points, 18-point k-mesh for the optics, 228 bands, k·p interpolation between the k-points): 62 s on 16 vCPUs (Intel Xeon).", "r²SCAN+rVV10 single point with independent-particle optics (68 atoms, 36 k-points, 1 k-point for the optics, 103 empty bands): 40 s on 16 vCPUs (Intel Xeon).", "Together these used 36 vCPU-minutes."]}}